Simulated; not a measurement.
{"formula": "Rb2BiCu3F12", "space_group": "R-3m", "property": "magnetic ground state among collinear orders", "method": {"name": "r²SCAN", "program": "dft", "known_error": "On oxides and halides that come out as metals without a U in our tests, it told rightly whether a magnet has a net moment or is an antiferromagnet in 25 of 44, and gave moments to 32 of 38 that have no magnetic order. Its competing phases and elements may have used any of our builds. Put on one zero, their energies agreed within 0.13 meV per atom in nine of ten, but about one magnetic run in fifty ended in another state."}, "notes": ["The moments are spins alone, and a site's is that within a sphere whose radius is about 0.4 of its atom's shortest bond.", "A label such as F1 counts that element's sites, in the structure's order.", "The values with spin–orbit coupling rest on a further run, with no atom moved and the spins started along c. All the others leave it out.", "Without a U, r²SCAN can turn an insulating oxide or halide with moments into a metal.", "r²SCAN can give a metal moments that are too large, or that the real one lacks, and can choose the wrong order."], "caution": "Some of these results are doubtful; see the notes after them.", "structure": {"cell": {"a": 7.523, "c": 16.429}, "sites": [["Rb", "6c", 0, 0, 0.3919], ["Bi", "3a", 0, 0, 0], ["Cu", "9d", 0.5, 0, 0.5], ["F", "18h", 0.1253, 0.8747, 0.1549], ["F", "18h", 0.1685, 0.8315, 0.949]], "relaxed_in": "r²SCAN", "starting_structure": "a calculated one from the Alexandria database"}, "values": {"magnetic_order": "ferromagnetic", "kind_of_order_is_decided_in_this_method": false, "net_moment_μB_per_formula_unit": 4.0, "magnetisation_T": 0.17, "site_moments_μB": {"Cu": 0.96, "F1": 0.1, "F2": 0.08}, "spin_polarisation_at_fermi_level_percent": -100, "whole_band_gap_of_the_insulating_spin_eV": 3.38, "with_spin_orbit": {"sizes_of_spin_moments_μB": {"Cu": 0.96}, "net_spin_moment_μB_per_formula_unit": 3.99}, "without_it_on_the_same_k_points": {"sizes_of_spin_moments_μB": {"Cu": 0.96}, "net_spin_moment_μB_per_formula_unit": 4.0}, "list_of_orders": [{"order": "parallel spins", "energy_meV_per_magnetic_atom": 0}, {"order": "spins opposed in none of the Cu–Cu pairs at 3.76 Å and all at 5.89 Å", "energy_meV_per_magnetic_atom": 0.1}, {"order": "spins opposed in 1/3 of the Cu–Cu pairs at 3.76 Å and 1/6 at 5.89 Å", "energy_meV_per_magnetic_atom": 13.4}, {"order": "spins opposed in 1/3 of the Cu–Cu pairs at 3.76 Å and 1/3 at 5.89 Å", "energy_meV_per_magnetic_atom": 13.5}]}, "ground_state": {"method": "r²SCAN", "program": "dft", "energy_above_hull_meV_per_atom": 38}, "notes_on_the_results": {"notes": ["By their coarse meshes of k-points, the list's energies can be several meV off.", "The polarisation is averaged over about 0.1 eV, and is negative since it favours the minority spin.", "The magnetic order is undecided, since the lowest states are too close to rank with confidence. One of them has opposed spins and no net moment, and the values are for another. The pairs that F bridges at over 140° are Cu–F–Cu at 3.76 Å (146°).", "This is the lowest state found from 14 collinear starts. The list's distances and energies, per Cu, are from rougher runs with fewer k-points, on the structure relaxed from parallel spins. With the full k-points, and relaxed only where that promised a gain, the best other state lies 0.1 meV per Cu higher. The list leaves out further states, from +43 up.", "It is a half-metal, with its gap in the majority spin."]}}